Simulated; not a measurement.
{"film": "TiSi2", "face": "C54-TiSi₂(131)", "precursor": "Ti(N(CH3)2)4", "co_reactants": ["SiH2I2"], "about": "A calculated cycle of thermal atomic layer deposition (ALD), in growth on one face of the film itself, so it says nothing of nucleation on another material. Its values are calculated, and use a measurement only where they say so. The precursor and the process may never have been tried, and volatility wasn't calculated. * marks an adsorbed species, (g) a gas and (s) a solid. Formulas show which atoms are joined, and no multiple bonds.", "caveat": "In rev-vdW-DF2's tests of this slab with Cl, CO and an adatom, a finer k-mesh than the energies' moved an energy of adsorption by up to 0.01 eV (0.8%), a wider cell (where the site was the same) by 0.008 eV (0.5%), and more held layers by 0.01 eV (0.7%), where the percentages are of those energies' mean size. By rev-vdW-DF2's static energies this ending would take up more Si even at the film's Si-poor limit, so a lone fragment here binds to a face that would probably be partly covered. The film is taken to be this form of the crystal, though it may grow in another, or be amorphous.", "series": ["Thermal ALD on C54-TiSi₂(131) with SiH2I2, in which the metal's precursor changes", "Thermal ALD on C54-TiSi₂(131) from Ti(N(CH3)2)4, in which the co-reactant changes", "Thermal ALD from Ti(N(CH3)2)4 and SiH2I2, in which the film or its face changes"], "conditions": "Ti(N(CH3)2)4 at 10 Pa for 2 s, then SiH2I2 at 100 Pa for 10 s, each followed by 5 s in vacuum.", "method": {"slab": "The slab was cut from the crystal at rev-vdW-DF2's lattice (a = 4.805, b = 8.267, c = 8.541 Å), and is 7.5 Å thick, with its lowest 50% of atoms held and Si and Ti outermost. In rev-vdW-DF2 its surface energy is 10% above that of the lowest face that was tried, (111), at chemical potentials midway between those of the film's equilibria with its two neighbouring solids.", "dft": "Plane-wave PAW DFT in our DFT code. Each adsorbed fragment and each step was calculated alone on a slab about 11 to 14 Å wide. Learned potentials proposed poses and paths, and rev-vdW-DF2 gave the structures and the adsorbates' harmonic vibrations. r²SCAN+rVV10, optB88-vdW and RPBE are single points on those. optB88-vdW is close kin to rev-vdW-DF2, so their agreement shows little. RPBE has no dispersion, and can leave a molecule unbound on those structures, which acts as a false barrier to its landing, so its kinetics means little for bulky precursors.", "network": "The steps were listed by rule: the loss of each ligand, the scissions of small fragments, chosen transfers of H and of ligands, and the ways to volatile products. A step outside that list may be faster. A metal complex or silane that any of our cycles doses is taken only in the pose in which it lands, even where a step makes it on the face. Some have a form that is lower by 0.2 to about 2 eV, so such a step can be far too slow. A larger ligand breaks down only by the one or two routes that a rough search with the learned potential PET-MAD found easiest, and takes H in one order. That choice matters: for one Ru precursor, adding other cycles' carbon fragments cut the growth 7 to 600 times, and the precursor's own deposition thousands of times.", "rates": "Harmonic transition-state theory, on the adsorbates' own modes less a saddle's lowest, with those under 50 cm⁻¹ raised to that, and ideal gases with their full entropy. There's no tunnelling, and equivalent paths count once. Diffusion and a molecule's landing in its adsorbed state are assumed to have no barrier. An atom joins or leaves a solid, with no barrier, as a bare adatom. On a flat face a lone one usually lies well above the solid, so the last ligand may leave more easily at a real step or island. A metal atom can also do so with one of the face's O, as at a kink, and in a further run with one halogen. Either can give etching, which may or may not be real. Where DFT's layers of a compound film's own elements, or of Al or Zn, gather into islands, atoms also pass straight between those and the solids, which can speed etching as well as growth, though a step's values are a lone adatom's. Other atoms first have to leave theirs.", "simulation": "Our own mean-field rate equations, with 15 sites a nm² and nothing fitted to measurements, ran from the clean face for up to 100 cycles. Residues can go on building up for thousands, so even a growth that isn't marked as still changing may later fall, or stop. By-products never return, one with a metal, Si or B but no C or H leaves no faster than its vapour pressure in that functional allows (where it isn't also a reactant, and the calculated solids and 100 Pa of O2 can make it up; RPBE's is often many powers of ten above the others', and can give false etching), and the face keeps its structure. In a cycle, residues stay on top and block the face, and a solid that their chemical potentials favour is only noted. The precursor was also run by itself, on the steps that all its cycles on this face share, and once more with its metal's carbides, nitrides, oxides and phosphides free to grow and one atomic layer of the film within reach. Any carbon of its own can also become graphite, with no barrier, in a third such run, and in no other. In those three its own O, and its N except on a nitride, are crowded as its other fragments are. No other solid has a surface of its own, so the model can miss the growth of an oxide that ends a real window. The cycles ended sooner only where they repeated exactly, or were very slow to integrate. Any others are marked as still changing if their deposit varied by over 5% plus 0.005 atoms a nm² in the last 30, unless they swing. A swing's mean can depend on the time steps. The metal and each calculated compound of the film's two elements can grow, with no barrier to nucleation or to mixing, though a bare metal atom reaches a compound only through its pure solid, and one atomic layer of the earlier film can react in each cycle, or in the whole of a reactant's run by itself. Many windows rest on that depth. Si or B that nothing takes up stays adsorbed, so its dose limits itself by assumption. Bare foreign adatoms that are under 1e-20 a site name no solid, unless the face also holds islands of them, or bare carbon chains. A gas whose solids weren't calculated is assumed to have another halide's vapour pressure: TiI3 takes TiBr3's and TiI4 takes TiBr4's. In rev-vdW-DF2 at 300 °C, 37 pairs of one metal's like chlorides, bromides and iodides, of which at least one was under 100 Pa, differed by a mean 0.8 powers of ten (6% of the free energy of vaporisation), and Mo's and Rh's fluorides by up to 4.", "crowding": "A fragment's binding weakens as in DFT's layers of it, or of one with the same two or more atoms other than H, and steeply beyond the densest, which a small cell can make too sharp for a large ligand. Any other, and NH3, is raised by the layer's spreading pressure times its van der Waals footprint, and if it's volatile by at most its binding. Any attraction in DFT's layers is left out, unless single atoms gather into islands. A gas with a calculated vapour pressure counts as volatile above 1e-4 Pa, a sharp switch that can itself start or stop the growth. Only this cycle's own layers lend their curves, so another cycle on this face may crowd the same fragment differently. A molecule that may lie on top of the layer takes almost no room, so one that evaporates slowly can pile up past a layer. A metal complex's saddle is raised as its reactants are, and any other by the mean of its two sides. There are no hydrogen bonds between unlike species, so NH3 and H2O are hindered too much. In 5678 of our rev-vdW-DF2 calculations of a fragment or a saddle in a layer of another, made after this rule was chosen, the mean rise was 0.52 eV, and 0.80 eV by this rule, whose mean error was 0.50 eV (77% of the rises' mean size). 40% of those layers were of O, CO, Cl or F, and 75% on pure metals. A full layer can jam, since a step's products need their whole size in it, which can give a false lack of growth. Growth can be very sensitive to those sizes: making one residue 7% smaller cut one cycle's a hundredfold, and giving fragments that differ only in H their own sizes, in place of one, moved some onsets by over 200 K, in several functionals alike. The model also assumes that H crowds only H, that bare metal atoms crowd only each other, that a co-reactant's own O, N, halogen, Si, B, Al or Zn species crowd only each other (but for O beside a halide or oxide precursor), and that all the rest crowd each other. In DFT's layers those groups do crowd each other. The assumption stands in for a real layer's defects and for reactions on top of it, so the groups' amounts can add up to more than a real face holds. One further run has a single group. Where a layer was calculated in two cells, and its lone fragment binds more strongly in the wider one than in the narrower, that gain is left out, as is any smaller repulsion."}, "checks_against_measurements": ["This model missed our pass mark against published processes (70% of each outcome right, and temperatures within 50 K, better than guessing their median and 75% in order). So did an earlier version, whose cases guided its changes. It ran at its own doses, on flat faces, and is fitted to no case, but wasn't built blind to any. Growth counted, self-limited or not, at any temperature that the paper tried, unless one foreign solid stayed favoured. The figures are rev-vdW-DF2's. Its new cases are too few for a pass. Of 6 processes that grew the metal, it grew it in 3, but all of those are just old cases with one more dose. In 6 that grew an oxide or a nitride, it grew no metal, but nothing else either. For 7 precursors, its temperatures of decomposition were a mean 219 K from the published ones (42% of the absolute temperature; +162 K with its sign), or 120 K (23%; +40 K) if their carbon can become graphite, against 85 K for guessing their median. Many of the published ones are only upper bounds, and one is disputed. On the old cases, which are no test of the changes, it grew the metal in 19 of the 24 that did (RPBE in 4, and rev-vdW-DF2 in 2 if every adsorbate crowds every other), and wrongly in 3 of the 11 that didn't. It was off by 78 K (16%; +58 K) in 18 lowest reported temperatures of growth, against 47 K for guessing, and by 267 K (50%; +255 K) in 8 of decomposition, or 126 K (24%; +37 K) with graphite, against 86 K. Temperatures outside 50 to 650 °C count as those ends, and without graphite 9 of the 15 precursors didn't decompose below 650 °C. Most of the processes that grew the metal burn the ligands of Ru, Rh or Ir, and none confirms the model's growth from a chloride, or of a silicide or an aluminide.", "The model also missed our pass mark on published processes for Co, Cu, Ni, Pt, W and four nitrides, with no silicide or aluminide among them. They were listed beforehand, but the model was then changed after runs on closely related cycles, and a few weren't calculated. In rev-vdW-DF2 it grew the metal in 13 of 15 that did (7 if every adsorbate crowds every other, and 4 in RPBE), though two of those were only a Cu precursor's own decomposition. The count stayed at 13 until more of nitrogen's steps were added, which made it 14, but that came after these results had been seen, so the gain is no test. It grew the metal in just 2 of 12 more that had been set aside as poorer tests. It grew a conducting nitride in 2 of 10 that did, and only from 450 °C. Of 28 that gave an oxide, another nitride or nothing, it wrongly grew the conductor in 11 (4 with that crowding), and nothing in 14. With O₂ or O₃ as the only co-reactant, all 12 processes of Co, Cu, Ni and W really gave oxides, but it gave the metal in 7. It was off by a mean 122 K (23% of the absolute temperature; +89 K with its sign) in 11 lowest reported temperatures of growth, most of all on the nitrides, against 79 K for guessing their median. In 11 temperatures of decomposition, many only bounds and none on Cu or Ni, it was off by 264 K (51%; +264 K), or 135 K (26%; +84 K) with graphite, against 66 K. Those figures count as 650 °C the 2 that didn't grow below that, and the 7 that didn't decompose (1 with graphite).", "Against the tabulated enthalpies of 26 whole reactions of 12 precursors (halides, carbonyls and RuO₄), for each molecule of precursor, the mean absolute error was 1.57 eV (47% of the mean size) in rev-vdW-DF2, 1.59 (47%) in r²SCAN+rVV10, 1.94 (57%) in optB88-vdW and 1.76 (52%) in RPBE. Every one was too far uphill in every method, so the methods' spread doesn't show this error. VASP repeated three of them in all but RPBE, and was a further 0.05 to 0.36 eV uphill (2% to 13% of the error). In rev-vdW-DF2, 93 differences between them of over 0.3 eV (5.1 on average) were 15% off, and 95% had the right sign. So rev-vdW-DF2 missed our pass mark (0.5 eV and 15%). For 3 that burn two precursors' ligands, the mean absolute error was 5.53 eV (8.9% of the mean size) in rev-vdW-DF2, 4.46 (7.1%) in r²SCAN+rVV10, 5.67 (9.1%) in optB88-vdW and 4.88 (7.8%) in RPBE. So rev-vdW-DF2 missed our pass mark (the same).", "Against 15 barriers of small molecules on Ru, Rh, Ir and NiAl, derived from measurements (three are those of functionals that match molecular beams, one of them RPBE), the mean absolute error was 0.41 eV (46% of the mean size) in rev-vdW-DF2, 0.50 (55%) in r²SCAN+rVV10, 0.35 (39%) in optB88-vdW and 0.16 (18%) in RPBE. On average rev-vdW-DF2 put the 7 from the gas 0.56 eV (77%) too low, the 5 splittings on the surface 0.29 eV (31%) too low and the 3 recombinations 0.28 eV (22%) too high. In rev-vdW-DF2, 29 differences between them of over 0.2 eV (0.87 on average) were 58% off, and 86% had the right sign. So rev-vdW-DF2 missed our pass mark (0.2 eV and 25%, with differences under 50% off and 85% right in sign). RPBE met it. Trends between faces are barely tested. No measured case had a halogen, a precursor or a large ligand, or was on Mo or a silicide.", "Against 9 binding energies of H, O and small molecules on Ru, Rh and Ir, derived from measurements, the mean absolute error was 0.33 eV (29% of the mean size) in rev-vdW-DF2, 0.49 (43%) in r²SCAN+rVV10, 0.33 (29%) in optB88-vdW and 0.29 (25%) in RPBE. In rev-vdW-DF2, all of them were too strong. RPBE's error is mostly that of NH₃ and two alkanes, which it binds too weakly or not at all. In rev-vdW-DF2, 7 differences between them of over 0.2 eV (0.61 on average) were 25% off, and 100% had the right sign. So rev-vdW-DF2 missed our pass mark (0.2 eV and 25%, with differences under 50% off and 85% right in sign). Trends between faces are barely tested. No measured case had a halogen, a precursor or a large ligand, or was on Mo or a compound."], "this_network": {"fragments": 78, "steps": {"with a saddle": 110, "with no saddle on their lowest proposed path": 6, "with an estimated top": 3, "dropped, since a fragment of theirs falls apart by itself": 2, "left out for want of a value": 1}, "layers": 17, "left_out": ["SiI* + H* → HI* + Si*"]}, "how_steps_are_given": "Each functional's list is the reaction energy and the barrier (electronic, in eV), and log10 of the rate constant per second at 200, 300 and 400 °C. All are for the bare face, and count from reactants that lie apart, so crowding changes them. A rate is the constant times each reactant's coverage, and a landing's is for one site at its dose's pressure. The bonds and the prefactor are rev-vdW-DF2's, and the prefactor goes with the electronic barrier at 300 °C. The lists of fastest steps rank only scissions, chosen transfers and desorption, and not additions or most other reverse steps, which may be faster.", "cycle": {"simulation": "rev-vdW-DF2's at 400 °C", "outcome": "no growth of TiSi2, with solid SiC favoured", "route": "A closed route for one unit of film, which doesn't run at any useful rate. It's pieced together from the commonest steps in any of that simulation's cycles, with a preference for taking up a co-reactant and for ordinary by-products.", "net": {"reaction": "Ti(N(CH3)2)4(g) + 4 SiH2I2(g) → TiSi2(s) + 2 SiI4(g) + 2 HN(CH3)2(g) + 2 CH3NCH2(g) + 4 H2(g)", "electronic energy, and free energy at 200, 300 and 400 °C with each gas at 1 bar, in eV": {"rev-vdW-DF2": [2.12, -0.85, -1.42, -1.99], "r²SCAN+rVV10": [2.6, -0.38, -0.94, -1.51], "optB88-vdW": [2.69, -0.28, -0.85, -1.41], "RPBE": [1.99, -0.99, -1.55, -2.12]}, "agreement": "The functionals agree on the sign at 300 °C, where they differ by up to 0.70 eV, or 59% of its mean size.", "by_other_methods": {"about": "Enthalpy at 298 K, partly from measurement. The gases and the solid's free atoms are in each method, in Gaussians, with rev-vdW-DF2's vibrations. The atoms condense by their elements' measured enthalpies of sublimation (CRC Handbook, 2000), and a compound forms from its elements in rev-vdW-DF2. It has no spin–orbit coupling, whose lowering of a heavy atom would put deposition further downhill. No rate or simulation uses it. Against the tabulated enthalpies of 12 reductions of gaseous halides and oxides by H₂, the mean absolute error was 0.46 eV (20% of the mean size) in ωB97M-V, 0.55 (23%) in ωB97M(2) and 0.35 (15%) in CCSD(T). So ωB97M-V missed our pass mark (0.5 eV and 15%). On the 26 reactions by which the slabs' methods were checked, the mean absolute error was 0.72 eV (21% of the mean size) in ωB97M-V, 0.85 (25%) in ωB97M(2) and 0.32 (9.4%) in CCSD(T). On the 3 that burn ligands, the mean absolute error was 1.68 eV (2.7% of the mean size) in ωB97M-V, 1.68 (2.7%) in ωB97M(2) and 0.32 (2.1%) in CCSD(T) (on the 1 that gave a value). No scored case had Rh or Ir.", "enthalpy_at_25_°C_eV": {"CCSD(T)": 1.74, "ωB97M-V": 1.31, "ωB97M(2)": 1.61}}}, "doses": [{"dose": "Ti(N(CH3)2)4", "sum": "Ti(N(CH3)2)4(g) + 2 Si* → TiSi2(s) + 2 HN(CH3)2(g) + 2 CH3NCH2(g)", "steps": [{"step": "Ti(N(CH3)2)4(g) → Ti(N(CH3)2)4*", "rev-vdW-DF2": [-2.84, 0.0, 3.7, 3.7, 3.7], "r²SCAN+rVV10": [-3.1, 0.0, 3.7, 3.7, 3.7], "optB88-vdW": [-2.9, 0.0, 3.7, 3.7, 3.7], "RPBE": [0.13, 0.13, -10.2, -9.7, -9.3]}, {"step": "Ti(N(CH3)2)4* → Ti(N(CH3)2)3* + N(CH3)2*", "note": "Its lowest proposed path had no saddle. Any further barrier is the height of a pose on that path over the lowest one.", "rev-vdW-DF2": [-1.56, 0.12, 12.7, 12.9, 13.1], "r²SCAN+rVV10": [-1.53, 0.2, 11.9, 12.3, 12.6], "optB88-vdW": [-1.58, 0.03, 13.0, 13.1, 13.1], "RPBE": [-2.05, 0.0, 13.0, 13.1, 13.1], "log10_prefactor": 14.0}, {"step": "Ti(N(CH3)2)3* → Ti(N(CH3)2)2* + N(CH3)2*", "rev-vdW-DF2": [-0.16, 1.09, 0.9, 3.0, 4.4], "r²SCAN+rVV10": [-0.09, 1.2, -0.2, 2.0, 3.6], "optB88-vdW": [-0.15, 1.05, 1.4, 3.4, 4.7], "RPBE": [-0.3, 1.05, 1.3, 3.3, 4.7], "bonds_at_the_saddle": "Ti–N 2.89 Å", "log10_prefactor": 12.5}, {"step": "Ti(N(CH3)2)2* → Ti(CH3NCH2)(N(CH3)2)* + H*", "rev-vdW-DF2": [0.17, 0.48, 8.2, 8.8, 9.3], "r²SCAN+rVV10": [0.2, 0.53, 7.6, 8.3, 8.9], "optB88-vdW": [0.17, 0.55, 7.4, 8.2, 8.8], "RPBE": [0.21, 0.66, 6.2, 7.2, 7.9], "bonds_at_the_saddle": "C–H 1.77 Å", "log10_prefactor": 13.0}, {"step": "Ti(CH3NCH2)(N(CH3)2)* → Ti(N(CH3)2)* + CH3NCH2*", "rev-vdW-DF2": [0.89, 1.59, -4.1, -1.2, 0.8], "r²SCAN+rVV10": [0.96, 1.82, -6.5, -3.2, -0.9], "optB88-vdW": [0.96, 1.65, -4.8, -1.8, 0.3], "RPBE": [1.04, 1.82, -6.5, -3.2, -0.9], "bonds_at_the_saddle": "Ti–N 2.77 Å", "log10_prefactor": 12.8}, {"step": "Ti(N(CH3)2)* → Ti(CH3NCH2)* + H*", "rev-vdW-DF2": [0.27, 0.58, 7.7, 8.6, 9.2], "r²SCAN+rVV10": [0.29, 0.6, 7.5, 8.4, 9.0], "optB88-vdW": [0.28, 0.64, 7.1, 8.0, 8.7], "RPBE": [0.26, 0.63, 7.2, 8.1, 8.8], "bonds_at_the_saddle": "C–H 1.53 Å", "log10_prefactor": 13.7}, {"step": "Ti(CH3NCH2)* → Ti* + CH3NCH2*", "note": "Its lowest proposed path had no saddle. Any further barrier is the height of a pose on that path over the lowest one.", "rev-vdW-DF2": [0.35, 0.7, 5.8, 7.1, 8.1], "r²SCAN+rVV10": [0.35, 0.72, 5.6, 7.0, 8.0], "optB88-vdW": [0.38, 0.69, 5.8, 7.2, 8.2], "RPBE": [0.56, 0.78, 5.0, 6.5, 7.5], "log10_prefactor": 13.3}, {"step": "N(CH3)2* + H* → HN(CH3)2*", "times": "2", "rev-vdW-DF2": [-0.23, 0.68, 5.4, 6.7, 7.6], "r²SCAN+rVV10": [-0.36, 0.65, 5.7, 6.9, 7.8], "optB88-vdW": [-0.22, 0.72, 5.0, 6.3, 7.3], "RPBE": [-0.32, 0.67, 5.5, 6.7, 7.6], "bonds_at_the_saddle": "N–H 1.51 Å", "log10_prefactor": 12.6}, {"step": "HN(CH3)2* → HN(CH3)2(g)", "times": "2", "rev-vdW-DF2": [1.69, 1.69, -0.4, 2.5, 4.5], "r²SCAN+rVV10": [1.8, 1.8, -1.6, 1.5, 3.7], "optB88-vdW": [1.75, 1.75, -1.0, 2.0, 4.1], "RPBE": [0.93, 0.93, 7.6, 9.1, 10.2], "log10_prefactor": 17.3}, {"step": "CH3NCH2* → CH3NCH2(g)", "times": "2", "rev-vdW-DF2": [2.22, 2.22, -4.5, -0.5, 2.2], "r²SCAN+rVV10": [2.39, 2.39, -6.3, -2.0, 0.9], "optB88-vdW": [2.22, 2.22, -4.5, -0.5, 2.2], "RPBE": [1.25, 1.25, 5.9, 8.0, 9.5], "log10_prefactor": 19.0}, {"step": "Ti* → Ti(s)", "reaction_energy_eV": {"rev-vdW-DF2": -0.28, "r²SCAN+rVV10": -0.21, "optB88-vdW": -0.27, "RPBE": -0.27}}, {"step": "1/2 Ti(s) + Si* → 1/2 TiSi2(s)", "times": "2", "reaction_energy_eV": {"rev-vdW-DF2": -0.21, "r²SCAN+rVV10": -0.22, "optB88-vdW": -0.13, "RPBE": -0.18}}]}, {"dose": "SiH2I2", "sum": "4 SiH2I2(g) → 2 SiI4(g) + 4 H2(g) + 2 Si*", "steps": [{"step": "SiH2I2(g) → SiH2I2*", "times": "4", "rev-vdW-DF2": [-2.29, 0.0, 4.7, 4.6, 4.6], "r²SCAN+rVV10": [-2.24, 0.0, 4.7, 4.6, 4.6], "optB88-vdW": [-2.28, 0.0, 4.7, 4.6, 4.6], "RPBE": [-0.97, 0.0, 4.7, 4.6, 4.6]}, {"step": "SiH2I2* → SiH2I* + I*, with no saddle by assumption", "times": "4", "note": "Many starts of SiH2I2* fell apart as they relaxed on the learned potential PET-MAD, so the simulation lets it split and rejoin with no saddle, beside any path that has one. DFT didn't test that.", "reaction_energy_eV": {"rev-vdW-DF2": -1.09, "r²SCAN+rVV10": -1.14, "optB88-vdW": -1.1, "RPBE": -1.15}}, {"step": "SiH2I* → SiHI* + H*", "times": "2", "rev-vdW-DF2": [-0.2, 0.56, 7.6, 8.5, 9.2], "r²SCAN+rVV10": [-0.37, 0.46, 8.6, 9.4, 9.9], "optB88-vdW": [-0.14, 0.6, 7.1, 8.1, 8.8], "RPBE": [-0.21, 0.51, 8.1, 8.9, 9.5], "bonds_at_the_saddle": "Si–H 2.05 Å", "log10_prefactor": 13.4}, {"step": "SiH2I* → SiH2* + I*", "times": "2", "note": "Its lowest proposed path had no saddle. Any further barrier is the height of a pose on that path over the lowest one.", "rev-vdW-DF2": [-0.71, 0.0, 13.0, 13.1, 13.1], "r²SCAN+rVV10": [-0.92, 0.0, 13.0, 13.1, 13.1], "optB88-vdW": [-0.72, 0.0, 13.0, 13.1, 13.1], "RPBE": [-0.81, 0.0, 13.0, 13.1, 13.1], "log10_prefactor": 13.1}, {"step": "SiHI* → SiI* + H*", "times": "2", "rev-vdW-DF2": [-0.04, 0.35, 9.8, 10.4, 10.8], "r²SCAN+rVV10": [0.06, 0.42, 9.1, 9.8, 10.3], "optB88-vdW": [-0.04, 0.39, 9.4, 10.1, 10.6], "RPBE": [-0.02, 0.36, 9.7, 10.4, 10.8], "bonds_at_the_saddle": "Si–H 2.06 Å", "log10_prefactor": 13.5}, {"step": "SiI* + I* → SiI2*", "times": "2", "note": "In DFT further bonds parted beyond its top.", "rev-vdW-DF2": [1.29, 1.29, -0.7, 1.7, 3.5], "r²SCAN+rVV10": [1.4, 1.4, -1.9, 0.8, 2.7], "optB88-vdW": [1.26, 1.26, -0.4, 2.0, 3.8], "RPBE": [1.21, 1.21, 0.1, 2.4, 4.1], "bonds_at_the_saddle": "Si–I 2.84 Å", "log10_prefactor": 13.1}, {"step": "SiI2* + I* → SiI3*", "times": "2", "rev-vdW-DF2": [0.37, 0.4, 8.4, 9.1, 9.6], "r²SCAN+rVV10": [0.46, 0.51, 7.2, 8.2, 8.8], "optB88-vdW": [0.44, 0.46, 7.8, 8.6, 9.2], "RPBE": [0.53, 0.56, 6.6, 7.7, 8.4], "bonds_at_the_saddle": "I–Si 3.16 Å", "log10_prefactor": 12.6}, {"step": "SiI3* + I* → SiI4(g)", "times": "2", "note": "No minimum was found for SiI4*, whose pieces stand for it.", "rev-vdW-DF2": [4.29, 4.29, -28.5, -20.7, -15.3], "r²SCAN+rVV10": [4.25, 4.25, -28.1, -20.4, -15.0], "optB88-vdW": [4.36, 4.36, -29.1, -21.2, -15.7], "RPBE": [2.66, 2.66, -11.1, -6.3, -3.0], "log10_prefactor": 17.1}, {"step": "SiH2* → SiH* + H*", "times": "2", "rev-vdW-DF2": [0.02, 0.31, 10.5, 11.0, 11.4], "r²SCAN+rVV10": [0.13, 0.35, 10.1, 10.7, 11.1], "optB88-vdW": [0.03, 0.34, 10.2, 10.7, 11.2], "RPBE": [0.09, 0.32, 10.4, 10.9, 11.3], "bonds_at_the_saddle": "Si–H 2.15 Å", "log10_prefactor": 13.7}, {"step": "SiH* → Si* + H*", "times": "2", "rev-vdW-DF2": [-0.06, 0.19, 11.5, 11.9, 12.1], "r²SCAN+rVV10": [-0.04, 0.22, 11.2, 11.6, 11.8], "optB88-vdW": [-0.04, 0.22, 11.2, 11.6, 11.8], "RPBE": [-0.04, 0.19, 11.6, 11.9, 12.1], "bonds_at_the_saddle": "Si–H 1.98 Å", "log10_prefactor": 13.5}, {"step": "2 H* → H2*", "times": "4", "rev-vdW-DF2": [0.09, 0.53, 7.7, 8.7, 9.4], "r²SCAN+rVV10": [0.08, 0.51, 8.0, 8.9, 9.5], "optB88-vdW": [0.07, 0.58, 7.2, 8.2, 9.0], "RPBE": [0.02, 0.5, 8.0, 8.9, 9.6], "bonds_at_the_saddle": "H–H 1.12 Å", "log10_prefactor": 13.3}, {"step": "H2* → H2(g)", "times": "4", "rev-vdW-DF2": [0.39, 0.39, 10.4, 10.9, 11.3], "r²SCAN+rVV10": [0.43, 0.43, 9.9, 10.5, 11.0], "optB88-vdW": [0.38, 0.38, 10.4, 11.0, 11.3], "RPBE": [0.17, 0.17, 12.7, 12.8, 12.9], "log10_prefactor": 14.3}]}]}, "competing_reactions": {"fastest_steps_of_each_reactant_and_ligand": {"Ti(N(CH3)2)4*": [{"step": "Ti(N(CH3)2)4* → Ti(N(CH3)2)3* + N(CH3)2*", "values": "as above"}, {"step": "Ti(N(CH3)2)4* + H* → Ti(N(CH3)2)3* + HN(CH3)2*", "note": "Its top isn't a converged saddle, but is held where a learned potential's was.", "rev-vdW-DF2": [-1.8, 0.84, 6.1, 7.7, 8.8], "r²SCAN+rVV10": [-1.89, 0.93, 5.2, 6.9, 8.1], "optB88-vdW": [-1.79, 0.81, 6.5, 8.0, 9.0], "RPBE": [-2.37, 0.42, 10.7, 11.4, 12.0], "log10_prefactor": 15.1}, {"step": "Ti(N(CH3)2)4* → Ti(CH3NCH2)(N(CH3)2)3* + H*", "rev-vdW-DF2": [-0.34, 0.91, 5.1, 6.5, 7.5], "r²SCAN+rVV10": [-0.29, 1.0, 4.1, 5.7, 6.8], "optB88-vdW": [-0.29, 0.99, 4.2, 5.8, 6.9], "RPBE": [-0.21, 1.08, 3.4, 5.1, 6.3], "bonds_at_the_saddle": "C–H 1.65 Å", "log10_prefactor": 14.5}, {"step": "Ti(N(CH3)2)4* → Ti(N(CH3)2)4(g)", "rev-vdW-DF2": [2.84, 2.84, -4.7, 0.3, 3.8], "r²SCAN+rVV10": [3.1, 3.1, -7.5, -2.0, 1.9], "optB88-vdW": [2.9, 2.9, -5.3, -0.2, 3.4], "RPBE": [-0.13, 0.0, 13.0, 13.1, 13.1], "log10_prefactor": 25.3}], "SiH2I2*": [{"step": "SiH2I2* → SiH2I* + I*", "rev-vdW-DF2": [-1.09, 0.08, 11.6, 11.7, 11.8], "r²SCAN+rVV10": [-1.14, 0.04, 12.1, 12.1, 12.2], "optB88-vdW": [-1.1, 0.1, 11.4, 11.6, 11.7], "RPBE": [-1.15, 0.07, 11.8, 11.9, 12.0], "bonds_at_the_saddle": "I–Si 3.33 Å", "log10_prefactor": 12.5}, {"step": "SiH2I2* → SiHI2* + H*", "rev-vdW-DF2": [-0.53, 0.33, 10.3, 10.9, 11.2], "r²SCAN+rVV10": [-0.53, 0.36, 10.1, 10.6, 11.1], "optB88-vdW": [-0.48, 0.4, 9.6, 10.3, 10.7], "RPBE": [-0.51, 0.37, 10.0, 10.6, 11.0], "bonds_at_the_saddle": "Si–H 2.12 Å", "log10_prefactor": 13.8}, {"step": "SiH2I2* → SiH2I2(g)", "rev-vdW-DF2": [2.29, 2.29, -6.8, -2.7, 0.1], "r²SCAN+rVV10": [2.24, 2.24, -6.3, -2.3, 0.5], "optB88-vdW": [2.28, 2.28, -6.8, -2.7, 0.2], "RPBE": [0.97, 0.97, 7.2, 8.8, 10.0], "log10_prefactor": 17.4}], "N(CH3)2*": [{"step": "N(CH3)2* → CH3NCH2* + H*", "rev-vdW-DF2": [-0.03, 1.08, 1.3, 3.1, 4.3], "r²SCAN+rVV10": [-0.08, 1.05, 1.7, 3.4, 4.6], "optB88-vdW": [0.04, 1.2, 0.1, 2.1, 3.4], "RPBE": [0.3, 1.47, -2.8, -0.4, 1.4], "bonds_at_the_saddle": "C–H 1.64 Å", "log10_prefactor": 12.6}]}, "the_precursor_alone": {"about": "One dose and purge of the precursor on the clean face at 400 °C, in rev-vdW-DF2's simulation.", "gases_given_off_less_taken_up_per_nm2": {"H2(g)": 30, "HCN(g)": 11, "Ti(N(CH3)2)4(g)": -3.2, "HN(CH3)2(g)": 0.52, "CH3NCH2(g)": 0.22}, "left_on_each_nm2": {"C2*": 6.3, "Si*": 2.5, "N*": 0.75, "SiN(CH3)2*": 0.23}, "one_of_its_routes": "2/3 TiSi2(s) + Ti(N(CH3)2)4(g) → 1/3 Ti5Si4(s) + 4 HCN(g) + 10 H2(g) + 2 C2*", "steps": [{"step": "Ti(N(CH3)2)4(g) → Ti(N(CH3)2)4*", "values": "as above"}, {"step": "Ti(N(CH3)2)4* → Ti(N(CH3)2)3* + N(CH3)2*", "values": "as above"}, {"step": "Ti(N(CH3)2)3* → Ti(N(CH3)2)2* + N(CH3)2*", "values": "as above"}, {"step": "Ti(N(CH3)2)2* → Ti(CH3NCH2)(N(CH3)2)* + H*", "values": "as above"}, {"step": "Ti(CH3NCH2)(N(CH3)2)* → Ti(N(CH3)2)* + CH3NCH2*", "values": "as above"}, {"step": "Ti(N(CH3)2)* → Ti(CH3NCH2)* + H*", "values": "as above"}, {"step": "Ti(CH3NCH2)* → Ti* + CH3NCH2*", "values": "as above"}, {"step": "N(CH3)2* → CH3NCH2* + H*", "times": "2", "values": "as above"}, {"step": "CH3NCH2* → CH3NCH* + H*", "times": "4", "rev-vdW-DF2": [0.11, 0.6, 8.6, 9.5, 10.1], "r²SCAN+rVV10": [0.14, 0.67, 7.8, 8.9, 9.6], "optB88-vdW": [0.14, 0.66, 8.0, 9.0, 9.7], "RPBE": [0.22, 0.7, 7.5, 8.5, 9.3], "bonds_at_the_saddle": "C–H 1.68 Å", "log10_prefactor": 14.7}, {"step": "CH3NCH* → CH3NC* + H*", "times": "4", "rev-vdW-DF2": [0.45, 0.75, 7.5, 8.7, 9.5], "r²SCAN+rVV10": [0.56, 0.85, 6.4, 7.8, 8.7], "optB88-vdW": [0.44, 0.8, 7.0, 8.3, 9.2], "RPBE": [0.41, 0.71, 7.9, 9.0, 9.8], "bonds_at_the_saddle": "C–H 1.67 Å", "log10_prefactor": 15.3}, {"step": "CH3NC* → CH2NC* + H*", "times": "4", "rev-vdW-DF2": [0.5, 0.84, 4.7, 6.0, 6.9], "r²SCAN+rVV10": [0.54, 0.87, 4.4, 5.7, 6.7], "optB88-vdW": [0.49, 0.9, 4.1, 5.5, 6.5], "RPBE": [0.56, 1.02, 2.7, 4.4, 5.5], "bonds_at_the_saddle": "C–H 1.74 Å", "log10_prefactor": 13.4}, {"step": "CH2NC* → CN* + CH2*", "times": "4", "rev-vdW-DF2": [-0.79, 0.99, 2.7, 4.4, 5.7], "r²SCAN+rVV10": [-0.95, 1.01, 2.5, 4.3, 5.5], "optB88-vdW": [-0.74, 1.0, 2.6, 4.3, 5.6], "RPBE": [-0.48, 1.2, 0.5, 2.6, 4.1], "bonds_at_the_saddle": "N–C 2.00 Å", "log10_prefactor": 13.1}, {"step": "CH2* → CH* + H*", "times": "4", "rev-vdW-DF2": [0.16, 0.8, 5.6, 7.0, 7.9], "r²SCAN+rVV10": [0.13, 0.88, 4.8, 6.2, 7.3], "optB88-vdW": [0.1, 0.83, 5.3, 6.7, 7.6], "RPBE": [0.25, 0.82, 5.4, 6.7, 7.7], "bonds_at_the_saddle": "C–H 1.66 Å", "log10_prefactor": 13.9}, {"step": "CH* → C* + H*", "times": "4", "rev-vdW-DF2": [0.74, 1.53, -1.9, 0.7, 2.6], "r²SCAN+rVV10": [0.84, 1.72, -4.0, -1.0, 1.1], "optB88-vdW": [0.7, 1.61, -2.8, 0.0, 2.0], "RPBE": [0.85, 1.56, -2.3, 0.4, 2.3], "bonds_at_the_saddle": "C–H 1.71 Å", "log10_prefactor": 14.2}, {"step": "CN* + H* → HCN*", "times": "4", "rev-vdW-DF2": [-0.13, 0.58, 7.3, 8.4, 9.2], "r²SCAN+rVV10": [-0.14, 0.62, 6.9, 8.1, 8.9], "optB88-vdW": [-0.24, 0.59, 7.3, 8.4, 9.2], "RPBE": [-0.23, 0.44, 8.8, 9.6, 10.2], "bonds_at_the_saddle": "C–H 1.54 Å", "log10_prefactor": 13.5}, {"step": "HCN* → HCN(g)", "times": "4", "rev-vdW-DF2": [2.09, 2.09, -4.6, -0.8, 1.8], "r²SCAN+rVV10": [2.2, 2.2, -5.7, -1.8, 1.0], "optB88-vdW": [2.12, 2.12, -4.9, -1.0, 1.6], "RPBE": [1.32, 1.32, 3.7, 6.0, 7.6], "log10_prefactor": 17.6}, {"step": "2 C* → C2*", "times": "2", "rev-vdW-DF2": [-0.7, 0.98, 2.5, 4.3, 5.5], "r²SCAN+rVV10": [-0.61, 1.2, 0.1, 2.3, 3.9], "optB88-vdW": [-0.44, 1.04, 1.8, 3.7, 5.0], "RPBE": [-0.84, 0.9, 3.3, 5.0, 6.1], "bonds_at_the_saddle": "C–C 2.20 Å", "log10_prefactor": 12.9}, {"step": "2 H* → H2*", "times": "10", "values": "as above"}, {"step": "H2* → H2(g)", "times": "10", "values": "as above"}, {"step": "Ti* → Ti(s)", "values": "as above"}, {"step": "5/6 TiSi2(s) → 1/6 Ti5Si4(s) + Si*", "times": "2", "reaction_energy_eV": {"rev-vdW-DF2": -0.44, "r²SCAN+rVV10": -0.5, "optB88-vdW": -0.53, "RPBE": -0.46}}, {"step": "1/2 Ti(s) + Si* → 1/2 TiSi2(s)", "times": "2", "values": "as above"}]}, "by_thermodynamics": {"about": "Each reactant's most favourable overall reaction by itself or with the film, whatever its rate, among the calculated solids and this network's gases, by rev-vdW-DF2's free energy at 300 °C.", "Ti(N(CH3)2)4": {"reaction": "11/3 TiSi2(s) + Ti(N(CH3)2)4(g) → 22/3 SiC(s) + 2/3 TiC(s) + 4 TiN(s) + 12 H2(g)", "electronic energy, and free energy at 200, 300 and 400 °C with each gas at 1 bar, in eV": {"rev-vdW-DF2": [-8.92, -16.74, -17.83, -18.94], "r²SCAN+rVV10": [-9.59, -17.41, -18.49, -19.6], "optB88-vdW": [-10.24, -18.06, -19.14, -20.25], "RPBE": [-4.33, -12.15, -13.23, -14.34]}, "agreement": "The functionals agree on the sign at 300 °C, where they differ by up to 5.91 eV, or 34% of its mean size."}, "SiH2I2": {"reaction": "1/2 TiSi2(s) + SiH2I2(g) → 2 Si(s) + 1/2 TiI4(g) + H2(g)", "electronic energy, and free energy at 200, 300 and 400 °C with each gas at 1 bar, in eV": {"rev-vdW-DF2": [-0.34, -0.53, -0.57, -0.6], "r²SCAN+rVV10": [-0.32, -0.51, -0.55, -0.59], "optB88-vdW": [-0.55, -0.74, -0.78, -0.82], "RPBE": [-0.18, -0.37, -0.41, -0.44]}, "agreement": "The functionals agree on the sign at 300 °C, where they differ by up to 0.37 eV, or 64% of its mean size."}}, "decomposition_in_the_gas": {"method": "Single points in Gaussian bases in our DFT code, on PBE0-D3(BJ) structures, for the single steps that a search with the learned potential OrbMol-v2 found likeliest. Saddles have transition-state theory's rates, and bonds that break without one a ceiling, from rejoining at every collision. The rates are for 10 Pa of the vapour in 100 Pa of N2, and are forward ones alone, so less is lost where the products rejoin. Surfaces, chains and routes of several steps aren't counted, and can be far faster. Against 5 measured rates of silanes' and aluminium alkyls' eliminations at high pressure, the rates were off by a mean factor of 18.1 in ωB97M-V, 19.8 in PBE0-D3(BJ) and 86.0 in r²SCAN-D4. As free-energy barriers, in ωB97M-V, 8 differences between them of over 0.2 eV (0.68 on average) were 29% off, and 100% had the right sign. So ωB97M-V missed our pass mark (tenfold, with differences under 50% off and 85% right in sign). No transition metal's rate was checked, nor the slowing at low pressure. These rates aren't in the simulation.", "Ti(N(CH3)2)4": {"fastest_at_400_°C": "Ti(N(CH3)2)4 → Ti(CH3NCH2)(N(CH3)2)2 + HN(CH3)2", "log10 of the calculated channels' forward rate per second at 200, 300 and 400 °C": {"ωB97M-V": [-4.0, -1.0, 1.2], "PBE0-D3(BJ)": [-3.4, 0.4, 2.3], "r²SCAN-D4": [-4.3, -0.2, 2.1], "ωB97M(2)": [-3.9, -0.7, 1.4], "CCSD(T)": [-4.5, -0.7, 1.4]}}, "SiH2I2": {"fastest_at_400_°C": "SiH2I2 → SiHI + HI", "log10 of the calculated channels' forward rate per second at 200, 300 and 400 °C": {"ωB97M-V": [-13.2, -8.7, -5.7], "PBE0-D3(BJ)": [-14.2, -9.5, -6.2], "r²SCAN-D4": [-14.1, -9.3, -6.1], "ωB97M(2)": [-13.8, -9.3, -6.1], "CCSD(T)": [-13.5, -9.0, -5.8]}}}}, "simulated_growth": {"about": "Simulated every 25 °C. Growth is the metal's atoms a nm² in the last cycle, and counts from 0.15. It's unlimited, as in chemical vapour deposition, if it's over 30 or if a dose of the precursor by itself still deposits over a quarter as much after 200 to 1,900 s of it, on the shared steps, which lack any traps or routes that this cycle's add. That deposit may then still be changing, by tenfold or more. What one reactant deposits otherwise is named at about that share, and etching is a net loss of the metal. Such rates assume an endless supply of gas. Self-limited growth needn't be saturated, since the cycle may clear the residues that stop a reactant by itself. A window is where growth is self-limited, the metal's share of the deposit is within 9 at.% of the film's, the precursor doesn't go on depositing with its residues, and no foreign solid is named. One is named only if it's favoured at the end of every dose (in unlimited growth, of the precursor's), among the elements and the incomplete set of compounds, nearly all binary, that were calculated. The face also has to hold over one atom a nm² of each of its foreign elements, even if only in whole ligands, so a solid may be favoured within a window too. Of several, the one that gains most for each of its atoms is named, though another may be more stable. All four functionals put every checked deposition from a halide, a carbonyl or RuO4 too far uphill, by about half of its enthalpy's mean size, so a lack of growth, or etching, may be false even where they agree.", "doubt": "The precursor's carbon has no sink in the model's main runs, so any that stays shuts the face, and limits the growth by assumption. A lack of deposition by the precursor alone, or a window's upper end, is therefore no sign that it's stable. In the other limit, if its carbon can also become graphite with no barrier, which may be too easy, the precursor alone first goes on depositing at 375 °C in rev-vdW-DF2. Only bare C atoms and chains become graphite, so any other fragments can jam the face, and delay that by over 100 K. Near or below the simulated amounts of Si*, DFT's layers rebuild the face or react, so their saturation is unsure, and a real face may go on reacting.", "rev-vdW-DF2": {"outcomes": {"50 to 650 °C": "no growth of TiSi2, with solid SiC favoured"}, "°C": [100, 150, 200, 250, 300, 350, 400], "Ti in a cycle": [0, 0, 0, 0.0086, 0, 0, 0], "Si in a cycle": [0, 0, 0, 0.017, 0, 0, 0], "Ti from the precursor alone, with no sink for its carbon": [0, 0, 0, 0.025, 0, 0, 0], "Ti from the precursor alone, if its residues can form solids, and its carbon graphite, with no barrier": [0, 0, 0, 0.028, 0.0065, 0.0081, 30], "still_changing_in_the_last_cycle": "250 °C", "C left in broken ligands by its first dose": [3.7, 11, 11, 11, 11, 13, 13], "at_400_°C_where_the_cycles_give_no_growth": {"left_on_each_nm2": {"Si*": 15, "C2*": 6.7, "N*": 0.93}, "most_limiting_step": "None was found within a few cycles, but making CH3NCH2* → CH3NCH2(g) ten times faster both ways helps later. Over the last 20 of 200 more cycles the mean growth is 0.00064 with that haste, and 0.00034 without. No other step was followed so long."}}, "r²SCAN+rVV10": {"outcomes": {"50 to 650 °C": "no growth of TiSi2, with solid SiC favoured"}, "°C": [100, 150, 200, 250, 300, 350, 400], "Ti in a cycle": [0, 0, 0, 0, 0.014, 0, 0], "Si in a cycle": [0, 0, 0, 0, 0.027, 0, 0], "Ti from the precursor alone, with no sink for its carbon": [0, 0, 0, 0, 0.0078, 0.0085, 0], "Ti from the precursor alone, if its residues can form solids, and its carbon graphite, with no barrier": [0, 0, 0, 0, 0.0089, 0.013, 0], "still_changing_in_the_last_cycle": "300 to 325 °C", "C left in broken ligands by its first dose": [3.4, 4.2, 11, 11, 11, 11, 11], "at_400_°C_where_the_cycles_give_no_growth": {"left_on_each_nm2": {"Si*": 14, "C2*": 6.2, "N*": 3.4}, "most_limiting_step": "The face is still slowly filling with C and N, of which the doses remove less than they bring."}}, "optB88-vdW": {"outcomes": {"50 to 650 °C": "no growth of TiSi2, with solid SiC favoured"}, "°C": [100, 150, 200, 250, 300, 350, 400], "Ti in a cycle": [0, 0, 0, 0.015, 0.007, 0.021, 0.041], "Si in a cycle": [0, 0, 0, 0.03, 0.014, 0.043, 0.081], "Ti from the precursor alone, with no sink for its carbon": [0, 0, 0, 0, 0.027, 0, 0], "Ti from the precursor alone, if its residues can form solids, and its carbon graphite, with no barrier": [0, 0, 0, 0.007, 0.02, 0.0053, 11], "still_changing_in_the_last_cycle": "275, 425 and 575 to 625 °C", "earlier_cycles_that_did_grow_where_the_last_doesn't,_if_ten_or_more": {"300 °C": 11}, "C left in broken ligands by its first dose": [4.3, 11, 11, 11, 11, 11, 14], "at_400_°C_where_the_cycles_give_no_growth": {"left_on_each_nm2": {"Si*": 14, "C2*": 5.5, "N*": 2.9}, "most_limiting_step": "C2H2* → C2H2(g), in the dose and purge of SiH2I2. Its barrier on the bare face is 2.84 eV. Made ten times faster both ways, it raises the growth a few cycles later from 0.04 to 0.2, the most of 6 tried that pile up no residue. Over the last 20 of 200 more cycles the mean growth is 0.089 with that haste, and 0.033 without."}}, "RPBE": {"outcomes": {"50 to 650 °C": "no growth of TiSi2"}, "°C": [100, 150, 200, 250, 300, 350, 400], "Ti in a cycle": [0, 0, 0, 0, 0, 0, 0], "Si in a cycle": [0, 0, 0, 0, 0, 0, 0], "Ti from the precursor alone, with no sink for its carbon": [0, 0, 0, 0, 0, 0, 0], "Ti from the precursor alone, if its residues can form solids, and its carbon graphite, with no barrier": [0, 0, 0, 0, 0, 0, 0], "C left in broken ligands by its first dose": [0, 0, 0, 0, 0, 0, 0], "at_400_°C_where_the_cycles_give_no_growth": {"left_on_each_nm2": {"Si*": 14}}}, "rev-vdW-DF2, if every adsorbate crowds every other": {"50 to 125 °C": "no growth of TiSi2", "150 to 250 °C": "no growth of TiSi2, with solid Si3N4 favoured", "275 to 300 °C": "no growth of TiSi2", "325 to 350 °C": "no growth of TiSi2, with solid Si3N4 favoured", "375 to 650 °C": "no growth of TiSi2"}, "rev-vdW-DF2, if a metal atom can join or leave the film with one halogen, as at a kink": {"50 to 650 °C": "no growth of TiSi2, with solid SiC favoured"}}, "one_simulated_cycle": {"about": "Cycle 100 of rev-vdW-DF2's simulation at 400 °C, on each nm². Only the largest amounts are given.", "doses": [{"dose": "Ti(N(CH3)2)4", "gases_given_off_less_taken_up": {}, "left_after_its_purge": {"Si*": 14, "C2*": 6.7, "N*": 0.93}, "change_in_solids": {}}, {"dose": "SiH2I2", "gases_given_off_less_taken_up": {"SiH2I2(g)": -0.079, "H2(g)": 0.079, "SiI2(g)": 0.076}, "left_after_its_purge": {"Si*": 15, "C2*": 6.7, "N*": 0.93}, "change_in_solids": {}}]}, "simulated_window_up_to_400_°C": {"rev-vdW-DF2": "none", "r²SCAN+rVV10": "none", "optB88-vdW": "none", "RPBE": "none", "agreement": "No functional has one.", "rev-vdW-DF2, if every adsorbate crowds every other": "none", "rev-vdW-DF2, if the steps whose tops weren't found have no barrier": "none", "rev-vdW-DF2, if a metal atom can join or leave the film with one halogen, as at a kink": "none"}}